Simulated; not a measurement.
{"formula": "Cs2KReO4", "space_group": "I-4", "property": "band gap", "method": {"name": "HSE06, without phonons or spin–orbit coupling, but for the values that name the coupling", "program": "dft", "known_error": "In our tests on 25 oxides of early transition metals to which it gave 2 to 4 eV, HSE06 missed the measured gap, mostly an edge of absorption, by 0.4 eV on average, and was usually too wide."}, "notes": ["The change that spin–orbit coupling makes to the gap is from HSE06 made self-consistent with it.", "Coordinates of k are in the reciprocal axes of the conventional cell."], "structure": {"cell": {"a": 6.646, "c": 8.05}, "sites": [["Cs", "2a", 0, 0, 0], ["Cs", "2c", 0, 0.5, 0.25], ["K", "2b", 0, 0, 0.5], ["Re", "2d", 0, 0.5, 0.75], ["O", "8g", 0.1612, 0.2917, 0.6891]], "relaxed_in": "r²SCAN", "starting_structure": "a calculated one from the Alexandria database"}, "values": {"band_gap_eV": 2.94, "gap_type": "indirect", "valence_top_at": "zone-boundary point k = (0.5, 0.5, 0.5)", "conduction_bottom_at": "zone-boundary point k = (0, 0, 1)", "least_direct_gap_eV": 3.16, "least_direct_gap_at": "zone-boundary point k = (0.5, 0, 0.5)", "band_gap_with_spin_orbit_eV": 2.92, "least_direct_gap_with_spin_orbit_eV": 3.16}, "ground_state": {"method": "r²SCAN", "program": "dft", "energy_above_hull_meV_per_atom": 8, "band_gap_eV": 2.02, "band_gap_with_spin_orbit_eV": 1.98, "magnetic_order": "none"}, "run_times": {"this_property": ["HSE06 single point with band energies, 2 runs (8 atoms, bands at 3 k-points): 6 s (3×3×3 k-mesh) and 26 s (4×4×4 k-mesh) on 16 vCPUs.", "HSE06+SOC single point with band energies (8 atoms, 3×3×3 k-mesh, bands at 3 k-points): 1.9 min on 16 vCPUs (Intel Xeon).", "Together these used 40 vCPU-minutes."]}}